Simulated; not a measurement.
{"fragment": "CHCHCHCHCH", "formula": "C5H5", "covered_by": "O*, 10 in the cell, or 9.9 a nm²", "face": "Rh(111)", "about": "Part of a network of reactions for the thermal atomic layer deposition of Rh on itself. The slab was cut from the crystal at rev-vdW-DF2's lattice (a = 3.811 Å), and is 6.6 Å thick, with its lowest 50% of atoms held. In rev-vdW-DF2's tests of this slab with Cl, CO and an adatom, a finer k-mesh than the energies' moved an energy of adsorption by up to 0.01 eV (0.6%), a wider cell (where the site was the same) by 0.04 eV (2.1%), and more held layers by 0.06 eV (3.0%), where the percentages are of those energies' mean size. The clean slab has no moment in rev-vdW-DF2, but r²SCAN+rVV10 has a magnetic state that is 3 meV an atom lower, which isn't used.", "method": "Plane-wave PAW DFT in our DFT code. rev-vdW-DF2 made the structures and vibrations, from starts that learned potentials proposed, and r²SCAN+rVV10, optB88-vdW and RPBE are single points on those structures. optB88-vdW is close kin to rev-vdW-DF2, so their agreement shows little. RPBE has no dispersion, so it binds large fragments too weakly, to the slab and to each other. A star marks what is adsorbed. Energies are electronic, with no zero-point energy unless they say so. PET-MAD ran with D3 dispersion. The slab is Rh64, with its lowest 32 atoms held, in a cell of 1.01 nm² by 22.5 Å, with a dipole correction. Its k-mesh is 2×2 shifted for structures and 3×3 shifted for energies, which are extrapolated from a Gaussian smearing of 0.2 eV. Each energy had a search for lower electronic states. rev-vdW-DF2's also tested for a magnet, and the other methods have spin only where it found one. In a bond or a structure the slab's atoms are marked (s) and the layer's (l), and z is from the slab's highest atom under the layer alone. Atoms count as bonded within 1.22 times the sum of their covalent radii plus 0.1 Å, and hollows of different stacking aren't told apart. Wavenumbers are with the slab held still, so by the reduced mass the stretch of a bond to one of its atoms is too low, by up to about half where that atom is much the lighter. The layer is held still too, so the stretch of a heavy atom's bond to one of its light atoms can be several times too low. The layer's copies are spectators, and whatever the equation names is added to them. Every structure has that same count, which stay whole on the slab but are arranged anew, and its energy is taken against the layer alone, as its own search arranged it, which needn't be the lowest way. What is added can squeeze the spectators into the rest of a small cell, which can cost more than on a wide face at this coverage. Only a metal atom that is added, bare or in a complex, may bond to spectators, and not if one of its ligands is their like. Any other bond to one counts as another species, and so as another step. Whether such a layer would form, or last at a process's temperature, isn't tested here.", "the_layer_alone_in_rev-vdW-DF2": {"copies_by_their_bonds": {"O to 3 Rh": 10}}, "known_errors": ["Against 9 binding energies of H, O and small molecules on Ru, Rh and Ir, derived from measurements, the mean absolute error was 0.33 eV (29% of the mean size) in rev-vdW-DF2, 0.49 (43%) in r²SCAN+rVV10, 0.33 (29%) in optB88-vdW and 0.29 (25%) in RPBE. In rev-vdW-DF2, all of them were too strong. RPBE's error is mostly that of NH₃ and two alkanes, which it binds too weakly or not at all. In rev-vdW-DF2, 7 differences between them of over 0.2 eV (0.61 on average) were 25% off, and 100% had the right sign. So rev-vdW-DF2 missed our pass mark (0.2 eV and 25%, with differences under 50% off and 85% right in sign). Trends between faces are barely tested. No measured case had a halogen, a precursor or a large ligand, or was on Mo or a compound.", "That check is of clean faces. Among spectators only two values were checked, water's binding among O on Ru and CO's barrier to burning among O on Rh (with 0.44 of a layer, against the measured 0.5), and the mean absolute error was 0.18 eV (20% of the mean size) in rev-vdW-DF2, 0.33 (37%) in r²SCAN+rVV10, 0.18 (21%) in optB88-vdW and 0.27 (30%) in RPBE. These are too few for a pass.", "A lower arrangement may exist. A fragment that is no step's reactant has seldom had such a start.", "Of 161 random states and tops on covered faces, a search twice as long from another seed found one lower by over 0.1 eV for 29 (18%), by 1.12 eV at most, and only a higher one for 25. It found one for 1 of the 2 that had none.", "In 14 random cases with no spin in the narrower cells, VASP's r²SCAN+rVV10 gave the saddles' heights over their two ends within 0.008 eV of this program's on average (1.0% of their mean size), and 0.04 eV at worst."], "search": "The learned potential PET-MAD relaxed 56 starts, and then 32 changes to the lowest. Some were set aside, as it broke up (7 starts); it bonded to a spectator (5 starts); a spectator rose out of contact with the slab (1 start). Another learned potential relaxed the lowest again. DFT relaxed 5 of the proposed structures.", "reaction": "5 CH4(g) → CHCHCHCHCH* + 7.5 H2(g)", "its_energy_eV": {"covered": {"rev-vdW-DF2": 6.41, "r²SCAN+rVV10": 6.71, "optB88-vdW": 6.56, "RPBE": 8.89, "range": "2.48 eV, 35% of their mean size (0.30 eV without RPBE)", "signs": "agree"}, "clean": {"rev-vdW-DF2": 3.96, "r²SCAN+rVV10": 4.32, "optB88-vdW": 4.13, "RPBE": 6.01}}, "rise_from_the_clean_face_eV": {"rev-vdW-DF2": 2.44, "r²SCAN+rVV10": 2.38, "optB88-vdW": 2.43, "RPBE": 2.88, "range": "0.50 eV, 20% of their mean size (0.06 eV without RPBE)", "signs": "agree"}, "in_rev-vdW-DF2": {"bonded": "C to 2 Rh (×2); C to 1 Rh (×3)", "bonded_on_the_clean_face": "C to 3 Rh; C to 1 Rh (×3); C to 2 Rh", "bonds_to_the_slab_Å": {"C1–Rh(s)": [2.02, 2.06], "C3–Rh(s)": [2.23], "C5–Rh(s)": [2.46], "C7–Rh(s)": [2.15], "C9–Rh(s)": [2.04, 2.06]}, "own_bonds_Å": {"C1–C3": 1.46, "C3–C5": 1.41, "C5–C7": 1.46, "C7–C9": 1.46}, "bader_charge_e": -0.06, "bader_charges_e": {"C1": -0.18, "C3": -0.07, "C5": -0.04, "C7": -0.05, "C9": -0.18}, "work_function_eV": {"the_layer_alone": 6.58, "with_it": 5.36}, "wavenumbers_cm-1": "142 212 268 304 385 439 485 524 600 611 730 771 787 844 873 908 949 1002 1071 1093 1128 1151 1305 1344 1415 2979 2994 3003 3027 3096", "to_the_nearest_spectators_Å": ["C7–O(l) 2.52", "H2–O(l) 2.71", "C1–O(l) 2.73"], "structure_Å": "C1 0.00 0.00 1.46; H2 0.79 0.30 2.16; C3 -1.15 -0.73 1.96; H4 -1.00 -1.69 2.47; C5 -2.38 -0.07 2.14; H6 -3.20 -0.60 2.62; C7 -2.55 1.36 1.91; H8 -3.35 1.83 2.49; C9 -1.42 2.19 1.49; H10 -0.80 2.70 2.25; Rh(s) -0.62 1.20 -0.10; Rh(s) 0.64 -1.06 -0.14; Rh(s) -2.01 -1.10 -0.07; Rh(s) -3.31 1.21 -0.10; Rh(s) -1.99 3.40 -0.07; O(l) -4.71 0.38 1.04; O(l) 3.27 0.46 1.09; O(l) 1.94 -1.89 1.11"}, "run_times": ["a search for a fragment's layers with the learned potential PET-MAD (84 atoms): 712 s on 16 vCPUs (AMD EPYC).", "anneals by molecular dynamics, and relaxations with a learned potential, and not DFT (74 atoms): 93 s on one shared H100.", "relaxations with a learned potential, and not DFT, 2 runs (74 to 84 atoms): 1 to 2 s each on one shared H100.", "rev-vdW-DF2 relaxation of a slab in our DFT code, 10 runs (74 to 84 atoms): 32 to 197 s each on 16 vCPUs (AMD EPYC, Intel Xeon).", "rev-vdW-DF2 single point on a slab in our DFT code, with a search for lower electronic states, 4 runs (74 to 84 atoms): 22 to 550 s each on 16 vCPUs (AMD EPYC, Intel Xeon).", "a search for a fragment's poses with the learned potential PET-MAD (74 atoms): 489 s on 16 vCPUs (AMD EPYC).", "a search for a fragment's poses among spectators with the learned potential PET-MAD (84 atoms): 174 s on 16 vCPUs (AMD EPYC).", "r²SCAN+rVV10 single point on a slab in our DFT code, with a search for lower electronic states, 2 runs (74 to 84 atoms): 106 to 236 s each on 16 vCPUs (AMD EPYC, Intel Xeon).", "optB88-vdW single point on a slab in our DFT code, with a search for lower electronic states, 2 runs (74 to 84 atoms): 52 to 178 s each on 16 vCPUs (AMD EPYC, Intel Xeon).", "RPBE single point on a slab in our DFT code, with a search for lower electronic states, 2 runs (74 to 84 atoms): 33 to 73 s each on 16 vCPUs (AMD EPYC, Intel Xeon).", "rev-vdW-DF2 force constants of an adsorbate by finite differences in our DFT code, 2 runs (84 atoms): 426 to 482 s each on 16 vCPUs (AMD EPYC)."]}